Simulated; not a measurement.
{"formula": "GaIrO4", "space_group": "I4_1md", "property": "relaxed structure and formation energy", "method": {"name": "r²SCAN", "program": "Our DFT code, and our DFT code for spin–orbit coupling, in r²SCAN's locally collinear form", "known_error": "On oxides and halides in our tests, it missed measured formation enthalpies by 0.07 eV per atom and volumes by 1% on average. Its competing phases and elements may have used any of our builds. Put on one zero, their energies agreed within 0.13 meV per atom in nine of ten, but about one magnetic run in fifty ended in another state."}, "notes": ["A learned potential took the relaxation's first steps, and DFT finished it. No distortion of lower symmetry was looked for, except any that an order of spins or orbitals brings, so the crystal may be unstable against one.", "The values with spin–orbit coupling rest on a further run, with no atom moved and the spins started along c. All the others leave it out. In our tests on six compounds, our DFT code and VASP differed by 0.01 eV per atom on average in the coupling's effect on the formation energy.", "The hull is built from a list of measured and predicted phases of these elements, in the same method. Most of those were relaxed by a learned potential and then loosely by DFT, which in a few left the potential's cell as it was.", "In our tests the cohesive energies of 22 transition metals missed by 0.4 eV per atom on average, and a compound carries its elements' errors in proportion.", "The states at the Fermi level are averaged over about 0.1 eV.", "A label such as O1 counts that element's sites, in the structure's order.", "The formation energy is relative to α-Ga, fcc Ir and O₂ molecules.", "Without a U, r²SCAN can turn an insulating oxide or halide with moments into a metal.", "The magnetic orders were compared without spin–orbit coupling, which is strong on Ir, and can change which is lowest.", "r²SCAN can give a metal moments that are too large, or that the real one lacks, and can choose the wrong order."], "caution": "Some of these results are doubtful; see the notes after them.", "structure": {"cell": {"a": 6.349, "c": 6.137}, "sites": [["Ga", "4a", 0, 0, 0], ["Ir", "4a", 0, 0, 0.4872], ["O", "8b", 0, 0.1948, 0.2429], ["O", "8b", 0, 0.1953, 0.7396]], "relaxed_in": "r²SCAN", "before_relaxation": {"source": "a calculated one, made by putting other elements into a structure from the Materials Project or the Crystallography Open Database and relaxing it with the learned potential PET-OMat", "space_group": "I4_1md", "cell": {"a": 6.423, "c": 6.229}, "sites": [["Ga", "4a", 0, 0, 0], ["Ir", "4a", 0, 0, 0.4859], ["O", "8b", 0, 0.1954, 0.2415], ["O", "8b", 0, 0.1961, 0.7363]]}}, "values": {"formation_energy_eV_per_atom": -1.353, "energy_above_hull_meV_per_atom": 0, "cohesive_energy_eV_per_atom": 4.91, "band_gap_eV": 0.0, "states_at_fermi_level_per_eV_per_atom": 0.13, "unenhanced_sommerfeld_coefficient_mJ_per_K2_per_mol_of_atoms": 0.3, "density_g_per_cm3": 8.75, "volume_Å3_per_atom": 10.31, "magnetic_order": "antiferromagnetic", "kind_of_order_is_decided_in_this_method": true, "net_moment_μB_per_formula_unit": 0.0, "formation_energy_with_spin_orbit_eV_per_atom": -1.37, "band_gap_with_spin_orbit_eV": 0.0, "states_at_fermi_level_with_spin_orbit_per_eV_per_atom": 0.23, "dimensions_of_bonding": 3, "is_polar": true, "nearest_neighbours_Å": {"Ir–O": 1.93, "Ga–O": 1.94}, "neighbours": {"Ga": "6 O (4 at 1.94 and 2 at 2.02 Å) [GaO₆ octahedron, angles 76 to 103°]", "Ir": "6 O (2 at 1.93, 2 at 1.94 and 2 at 1.98 Å) [IrO₆ octahedron, angles 77 to 102°]", "O1": "2 Ga at 1.94 Å and 1 Ir at 1.94 Å", "O2": "2 Ir at 1.93 and 1.98 Å and 1 Ga at 2.02 Å"}, "shortest_distances_of_other_pairs_Å": {"Ga–Ir": 2.99, "Ga–Ga": 3.53, "Ir–Ir": 3.53}, "lowest_mixture_of_other_formulas": [{"formula": "IrO2", "space_group": "P4_2/mnm", "share_of_atoms": 0.5, "formation_energy_eV_per_atom": -0.949, "structure_is_from": "the Materials Project"}, {"formula": "Ga2O3", "space_group": "C2/m", "share_of_atoms": 0.417, "formation_energy_eV_per_atom": -2.087, "structure_is_from": "the Materials Project"}, {"formula": "O2", "space_group": "C2/m", "share_of_atoms": 0.083, "formation_energy_eV_per_atom": -0.028, "structure_is_from": "the Materials Project"}], "energy_above_that_mixture_meV_per_atom": -6}, "notes_on_the_results": {"notes": ["Through its 6 O, Ga shares edges with 2 Ir, and corners with 4 Ga (Ga–O–Ga 131°) and 4 Ir. Through its 6 O, Ir shares edges with 2 Ga, and corners with 4 Ga and 4 Ir (Ir–O–Ir 128°).", "Another structure of this formula, one from OQMD in space group P2_1/c, lies 3 meV per atom above the crystal, which counts as a tie, and has nearly the same volume.", "It has no gap, as the valence and conduction bands overlap, by at least 0.23 eV.", "With spin–orbit coupling it has no gap, as the valence and conduction bands overlap by at least 0.31 eV. Without it there is none, as they overlap by at least 0.23 eV. The two overlaps come from different k-points, so a change in them needn't all be the coupling's.", "By the formula's charges, its Ir has four 5d electrons, and in an octahedron spin–orbit coupling usually leaves such an ion with no moment (J = 0). So the real crystal may well have no moments on Ir, and no order of them. In our tests K₂OsBr₆ and Ba₂YIrO₆ kept their moments even with the coupling, though both are really non-magnetic (Warzanowski et al., doi:10.1103/PhysRevB.108.125120, 2023; and Hammerath et al., arXiv:1707.06027, 2017).", "The run with the coupling was started afresh, and also from larger moments. The starts ended within 0.1 meV per atom of each other, and the first is given.", "With spin–orbit coupling, Ir's spin density can point many ways within each atom, and r²SCAN has no unique form for that. The run with it takes the locally collinear form, which follows the spin's direction at each point. The gap and Ir's spin can depend strongly on that choice, and on the code. The projected form, which is our DFT code's default and takes only the spin along one axis, tends to give narrower gaps, and the multicollinear form wider ones. None is known to be the most accurate. We haven't tested this form's energies or densities of states against another code."]}, "run_times": {"relaxation_and_ground_state": ["Our DFT code, r²SCAN single point, 12 runs: from 9 s (12 atoms, 192 k-points, spin-polarised, light settings) to 79 s (24 atoms, 108 k-points, spin-polarised, light settings) on 4 vCPUs, summing to 5.7 min.", "Our DFT code, r²SCAN relaxation, 2 runs (12 atoms, 7×7×7 k-mesh, 6 steps): 20 to 40 s each on 4 vCPUs.", "Our DFT code, r²SCAN relaxation (12 atoms, 7×7×7 k-mesh, spin-polarised, 7 steps): 19 s on 16 vCPUs (AMD EPYC).", "Our DFT code, r²SCAN single point with band energies, 2 runs (12 atoms, 9×9×9 k-mesh, spin-polarised): 4 s (bands at 280 k-points) and 6 s (bands at 1,033 k-points) on one H100 GPU.", "Our DFT code, r²SCAN single point with band energies (12 atoms, 9×9×9 k-mesh, bands at 19 k-points, spin-polarised): 61 s on 4 vCPUs (Intel Xeon 6975P-C).", "Our DFT code, r²SCAN single point with band energies (12 atoms, 192 k-points, bands at 14 k-points, with the density of states on a finer mesh, spin-polarised): 2.5 min on 4 vCPUs (Intel Xeon).", "Our DFT code, r²SCAN+SOC single point with band energies, 2 runs (12 atoms, 192 k-points, bands at 14 k-points, with a search for the band edges over many further k-points, with the density of states on a finer mesh): 4.4 to 9.9 min each on 4 vCPUs (Intel Xeon).", "Together these used 1.7 vCPU-hours and 10 s of an H100."]}}